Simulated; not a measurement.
{"film": "amorphous silicon oxycarbide with 9% C and no H", "guest": "Ca", "method": "Plane-wave PAW DFT in our DFT code, at Γ, in fixed periodic cells with one added atom of the guest. Many starts were proposed by a learned potential, and r²SCAN found every structure here, with a cutoff of 330 eV, coarse grids and a held total spin. Energies are single points at those structures, with a free spin and the program's search for lower electronic states, in r²SCAN, r²SCAN+rVV10 and PBEsol at 570 eV, and in HSE06 and DD-PBE0 at 510 eV. (The cutoffs are smooth, and the program's warnings quote their upper ends, 10% higher.) Another method may prefer another site, spin or path than r²SCAN's. DD-PBE0 is PBE0 with 1/ε∞ of exact exchange, here 0.39. A full shell with a wide gap was tested for a magnetic state only in r²SCAN. There is no spin–orbit coupling, and no thermal or zero-point term. A cell's highest filled and lowest empty Kohn–Sham levels are given where they lie at the guest, shifted for its images, which can put them outside the gap.", "cells": "The film is modelled by 5 periodic cells, with no surface, which were chosen from 12 for a low energy and a wide gap. Each was built from chosen groups, with no dangling bond, by Wooten, Winer and Weaire's bond switching on our own rough springs, at a chosen 2.3 g/cm³, so its chemistry is assumed, and a deposited film has more defects. The learned potential PET-MAD-S 1.6 then relaxed each, with or without a brief anneal, and kept whichever of 50 or more local disturbances lowered it, and r²SCAN+rVV10 relaxed it to zero stress. This record uses 3 of them.", "check_against_measurements": "We found no measured energy of solution or charge level to check these against. Ten ions' bonds in silica, two silicate glasses and As₂Se₃ were a mean of 3.7% from those in X-ray absorption, and mostly too long, which missed our mark of 3%. The measured ions have compensating charges nearby, which these lack, and six are in a glass of another composition.", "known_errors": "Cells scatter by a median 0.14 eV, and in 10 trials another seed's first search moved the stablest energy by a mean of 0.15 eV (each about 6% of a typical one), and at worst by 0.65 eV. In cells four times as large, 9 energies at charge +1 moved by a mean of 0.02 eV (about 1%), 16 at +2 by 0.10 eV (2%), and 10 at higher charges by 0.25 eV (5%), and at worst by 0.53 eV. About a tenth of charged sites have a potential that is centred away from the guest, and can be further off. VASP's r²SCAN, at the same structures, differed from 21 energies of solution by a mean of 0.04 eV (1.5%). A search twice as hard found a site over 0.1 eV lower for 16 of 81 charges, and ended that much higher for 3. Real films have rarer and deeper sites, and other defects, than a few small cells do, and their density may differ.", "film_alone": {"atoms_in_a_cell": {"Si": 42, "C": 10, "O": 64}, "density_g_per_cm3": 2.38, "r²SCAN_permittivity_at_Γ_as_a_median_of_three_cells": {"static": 4.67, "optical": 2.57}, "gap_at_Γ_eV": {"r²SCAN": 5.34, "r²SCAN+rVV10": 5.29, "PBEsol": 4.69, "HSE06": 6.15, "DD-PBE0": 8.11}}, "definitions": "An energy of solution is that of moving one atom from its own crystal (fcc Ca, relaxed in each semilocal method on a dense mesh), or from the vacuum, to the lowest site found in a cell. Any electrons go to or from the middle of that method's gap. A real contact sets another Fermi level, and each eV higher adds the charge × 1 eV, so a negative energy needn't mean that the metal dissolves. A charge is the whole cell's, and needn't be the guest's oxidation state. Its images are corrected by Kumagai and Oba's scheme. Charges from 0 to +2 were tried. A learned potential relaxed over 100 starts in a cell, in its voids and its bonds, and at each charge r²SCAN relaxed the lowest few and some others. The guest replaces no atom, so a slow reaction with the film could end lower. A charge has values only if r²SCAN leaves no loose electron, hole or spin in the film in at least half of the cells, though the film's own bonds may take up or give a pair of electrons. A level under 0 or over the gap lies in a band. Two of the film's atoms count as bonded up to 0.33 Å over their covalent radii's sum, unless both are Si, Ge, B or P and they share two or more N, O or C neighbours. A bond is listed as broken or made only if their distance also changes by over 0.5 Å, and a metal's contacts with metals, Si or Ge aren't listed.", "stablest_charge_at_mid-gap": {"r²SCAN": "+2", "r²SCAN+rVV10": "+2", "PBEsol": "+2", "HSE06": "+2", "DD-PBE0": "+2"}, "its_mean_energy_of_solution_eV": {"from_its_crystal": {"r²SCAN": -1.99, "r²SCAN+rVV10": -2.19, "PBEsol": -1.99}, "from_the_free_atom": {"r²SCAN": -4.09, "r²SCAN+rVV10": -4.43, "PBEsol": -4.09, "HSE06": -3.89, "DD-PBE0": -4.15}}, "mean_charge_levels_over_the_valence_edge_eV": {"r²SCAN": {"+2/0": 2.83}, "r²SCAN+rVV10": {"+2/0": 2.84}, "PBEsol": {"+2/0": 2.57}, "HSE06": {"+2/0": 3.42}, "DD-PBE0": {"+2/0": 4.56}}, "methods_agree_on": {"the_stablest_charge": true, "the_sign_from_its_crystal": true, "the_sign_from_the_free_atom": true}, "by_charge": {"0": {"mean_from_its_crystal_eV": {"r²SCAN": -1.67, "r²SCAN+rVV10": -1.81, "PBEsol": -1.53}, "mean_from_the_free_atom_eV": {"r²SCAN": -3.77, "r²SCAN+rVV10": -4.04, "PBEsol": -3.64, "HSE06": -3.2, "DD-PBE0": -3.14}, "r²SCAN_lowest_sites": {"cell 1": {"from_its_crystal_eV": -1.64, "film's_bonds_changed": {"broken": {"Si–O": 2}, "made": {"Si–Si": 1}}, "neighbours_Å": "O 2.06, O 2.08, O 2.38", "guest's_Bader_charge_e": 1.64, "cell's_moment_μB": 0, "atoms_within_3.6_Å_of_the_guest_xyz": "O 1.18 0.87 1.45; O -1.50 -0.32 1.40; O -1.54 1.60 -0.87; Si -2.43 0.86 -2.05; O -1.45 -0.02 -2.96; Si 1.73 0.53 2.89; Si -1.92 3.01 -0.08; Si -2.26 -0.27 2.78"}, "cell 2": {"from_its_crystal_eV": -0.92, "film's_bonds_changed": {"broken": {"Si–O": 1}}, "neighbours_Å": "O 2.05, O 2.32, O 2.35, O 2.42, O 2.69, O 2.76", "guest's_Bader_charge_e": 1.63, "cell's_moment_μB": 0, "atoms_within_3.6_Å_of_the_guest_xyz": "O -0.97 1.81 0.10; O 0.27 -0.35 2.28; O -0.28 -2.20 0.77; O 1.87 1.54 0.04; O 2.17 -0.48 -1.51; O -2.23 -1.51 -0.58; Si 0.29 -1.96 2.28; Si 2.49 1.13 -1.41; Si -1.51 -2.89 -0.06; O 1.86 -2.87 -0.52; Si -1.79 3.01 0.71; O 1.66 1.88 -2.58"}, "cell 3": {"from_its_crystal_eV": -2.45, "film's_bonds_changed": {"broken": {"Si–C": 2}}, "neighbours_Å": "O 2.38, O 2.42, C 2.47, C 2.61, O 2.71, O 2.71, O 2.95", "guest's_Bader_charge_e": 1.59, "cell's_moment_μB": 0, "highest_filled_level": {"over_the_film's_valence_edge_eV": 1.33, "share_on_the_guest": 0.06}, "atoms_within_3.6_Å_of_the_guest_xyz": "O 1.41 -0.60 1.82; O -0.93 -1.93 1.13; C -0.04 2.26 1.02; C -2.58 0.06 0.39; O -1.44 1.84 -1.38; O 1.49 -2.25 -0.24; Si -2.55 0.59 -1.32; O -1.77 -0.62 -2.28; Si 1.94 -2.07 1.33; Si -1.31 2.91 -0.08; Si -2.58 -1.59 1.01; Si -0.48 2.07 2.76; O 2.53 2.39 -0.30; Si 1.58 3.01 0.90"}}}, "+2": {"mean_from_its_crystal_eV": {"r²SCAN": -1.99, "r²SCAN+rVV10": -2.19, "PBEsol": -1.99}, "mean_from_the_free_atom_eV": {"r²SCAN": -4.09, "r²SCAN+rVV10": -4.43, "PBEsol": -4.09, "HSE06": -3.89, "DD-PBE0": -4.15}, "r²SCAN_lowest_sites": {"cell 1": {"from_its_crystal_eV": -2.2, "charge_correction_in_that_eV": 1.51, "film's_bonds_changed": "none", "neighbours_Å": "O 2.35, O 2.37, O 2.40, O 2.49, O 2.57, O 2.64", "guest's_Bader_charge_e": 1.71, "cell's_moment_μB": 0, "atoms_within_3.6_Å_of_the_guest_xyz": "O 0.84 2.01 -0.86; O -2.11 -1.07 0.18; O 1.96 -0.33 1.34; O 1.04 -2.26 0.19; O -1.35 0.30 -2.17; O 1.99 -0.07 -1.74; O -2.76 1.32 -0.28; Si 1.59 1.45 -2.22; Si 2.48 -1.85 0.89; O -1.03 -2.74 -1.38; Si 0.48 -3.17 -1.09; Si -3.37 -0.04 0.39; Si -2.14 -2.65 -0.21; Si -2.54 1.49 -1.89"}, "cell 2": {"from_its_crystal_eV": -1.63, "charge_correction_in_that_eV": 1.43, "film's_bonds_changed": "none", "neighbours_Å": "O 2.37, O 2.40, O 2.42, O 2.45, O 2.52, O 2.80", "guest's_Bader_charge_e": 1.71, "cell's_moment_μB": 0, "atoms_within_3.6_Å_of_the_guest_xyz": "O 1.85 -0.99 1.10; O -0.78 -1.22 -1.91; O 0.41 1.92 -1.42; O -0.42 -2.40 0.29; O 0.86 1.03 2.14; O 1.82 -1.69 -1.29; Si -0.80 -2.76 -1.29; Si 2.17 0.06 2.33; O 2.70 1.73 -0.44; O -1.16 3.03 0.25; Si 2.84 -1.63 -0.03; Si 2.01 1.80 -1.92; O -1.61 1.63 2.41; Si -0.33 1.14 3.30; O 2.29 0.38 -2.66; Si -0.67 3.21 -1.31"}, "cell 3": {"from_its_crystal_eV": -2.13, "charge_correction_in_that_eV": 1.44, "film's_bonds_changed": "none", "neighbours_Å": "O 2.35, O 2.48, O 2.49, O 2.64, O 2.65, O 2.66", "guest's_Bader_charge_e": 1.73, "cell's_moment_μB": 0, "atoms_within_3.6_Å_of_the_guest_xyz": "O -0.12 0.62 -2.26; O -1.90 1.29 0.94; O 1.94 1.03 -1.18; O 1.95 1.18 1.32; O -1.98 -1.15 -1.33; O -0.65 2.50 -0.61; Si 2.42 2.05 0.01; Si -2.25 2.24 -0.40; Si 1.42 0.99 -2.77; O -0.77 -1.32 2.90; O 2.45 -1.47 -1.75; O 0.10 -2.22 -2.58; Si -1.42 -1.71 -2.83"}}}}, "charges_with_no_value": {"+1": "In r²SCAN much of the spin lies in the film, away from the guest, in most or all of the cells."}, "doubts": ["Some of these results are doubtful; see the notes after them."], "notes_on_the_results": {"doubts": ["At charge 0 in cell 2, in PBEsol, an electron lies in the film, away from the guest."]}, "run_times": ["the guest's starting places, by geometry alone, 3 runs: 13 to 15 s each on 4 vCPUs (Intel Xeon).", "relaxations with a learned potential, and not DFT, 18 runs (117 atoms): 6 to 36 s each on one shared H100.", "relaxations at each charge, in r²SCAN at the searches' cutoff, in our DFT code, 3 runs (117 atoms): 937 to 1,250 s each on 8 vCPUs (AMD EPYC 9755).", "single points in r²SCAN, then r²SCAN+rVV10, then PBEsol, with the search for lower states, in our DFT code, 9 runs (116 to 117 atoms): 46 to 199 s each on 8 vCPUs (AMD EPYC, Intel Xeon).", "single points in HSE06, then DD-PBE0, with the search for lower states, in our DFT code, 3 runs (116 atoms): 15 to 24 s each on one H200.", "single points in HSE06, then DD-PBE0, with the search for lower states, in our DFT code, 6 runs (117 atoms): 15 to 29 s each on one H100.", "relaxations of the film with the guest taken out, in r²SCAN at the searches' cutoff, in our DFT code, 3 runs (116 atoms): 119 to 695 s each on 4 vCPUs (AMD EPYC, Intel Xeon).", "single points in r²SCAN, with the search for lower states, in our DFT code (116 atoms): 502 s on 8 vCPUs (Intel Xeon).", "the free atom in r²SCAN, in our DFT code (1 atoms): 54 s on 8 vCPUs (AMD EPYC).", "the free atom in r²SCAN+rVV10, in our DFT code (1 atoms): 56 s on 8 vCPUs (AMD EPYC).", "the free atom in PBEsol, in our DFT code (1 atoms): 7 s on 8 vCPUs (AMD EPYC).", "the free atom in HSE06, in our DFT code (1 atoms): 33 s on 8 vCPUs (AMD EPYC).", "the free atom in DD-PBE0, in our DFT code (1 atoms): 35 s on 8 vCPUs (AMD EPYC).", "the guest's own crystal, relaxed in r²SCAN, in our DFT code (1 atoms): 35 s on 8 vCPUs (AMD EPYC).", "the guest's own crystal, relaxed in r²SCAN+rVV10, in our DFT code (1 atoms): 47 s on 8 vCPUs (AMD EPYC).", "the guest's own crystal, relaxed in PBEsol, in our DFT code (1 atoms): 14 s on 8 vCPUs (AMD EPYC)."]}